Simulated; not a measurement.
{"formula": "MgPt3Ga3", "space_group": "R-3", "property": "optical response and colour of a metal", "method": {"name": "r²SCAN", "program": "dft", "known_error": "In our tests on 21 metals, its reflectance near 633 nm missed the measured one by 4 percentage points in the median, but by 19 to 28 in copper, TiN and AuAl₂, and in an earlier test by 38 in VN."}, "notes": ["The spectrum is that of independent particles, without local fields or spin–orbit coupling. The free electrons' damping isn't calculated, but taken as 0.1 eV. The transitions between bands are smeared by 0.1 eV, and their lifetimes, which would smooth peaks and dips, are left out.", "A reflectance is a flat surface's at normal incidence, and the colour is that of its mirror reflection in daylight. They and ε are means over polarisations. The film is free-standing and has that mean ε, and the sunlight is AM1.5G. The sphere is far smaller than the wavelength, and a value for a range is a mean over photon energy.", "The lowest plasmon is taken as the first energy at which ε₁ rises through zero with an ε₂ under 2, or under 5 if that zero is sharp. The strongest peak of energy loss can lie far higher. Over 8 eV ε₁ often grazes zero, so the plasmon can be many eV wide, and another zero could have counted. Its energy hasn't been tested against measurement."], "structure": {"cell": {"a": 6.764, "c": 17.256}, "sites": [["Mg", "6c", 0, 0, 0.1617], ["Pt", "18f", 0.0084, 0.2588, 0.5665], ["Ga", "18f", 0.0191, 0.4078, 0.3811]], "relaxed_in": "r²SCAN", "starting_structure": "a calculated one from the Alexandria database"}, "values": {"unscreened_plasma_energy_of_free_electrons_eV": 3.49, "least_unscreened_plasma_energy_over_polarisations_eV": 3.22, "polarisation_of_plasmon_and_onset": "across c", "lowest_plasmon_eV": 14.99, "interband_onset_eV": null, "reflectance_percent": {"450 nm": 56, "550 nm": 56, "633 nm": 57, "650 nm": 56}, "permittivity_at_633_nm": {"ε1": 2.1, "ε2": 27}, "interband_ε2": {"0.5 eV": 53, "0.75 eV": 39, "1 eV": 32, "1.25 eV": 28, "1.5 eV": 26, "2 eV": 26, "3 eV": 15, "5 eV": 7.3}, "colour_CIELAB": {"L*": 80, "a*": 0, "b*": 1, "C*": 1}, "sunlight_absorbed_by_an_opaque_piece_percent": 42, "daylight_through_a_10_nm_film_percent": 19, "width_of_hyperbolic_range_eV": 0.0, "absorption_of_a_small_sphere_in_water_um2_per_um3": {"400 to 700 nm": 13, "700 to 1350 nm": 4.7}, "mean_interband_ε2_from_800_to_2500_nm": 34}, "ground_state": {"method": "r²SCAN", "program": "dft", "energy_above_hull_meV_per_atom": 25, "magnetic_order": "none"}, "notes_on_the_results": {"notes": ["The free electrons' plasma energy is 3.49 eV (3.6 across c and 3.2 along c). The plasmon is given for light polarised across c, where the crystal conducts best. That polarisation's ε₁ first rises through zero at 0.88 eV, but with an ε₂ of 34 that is too damped to count as a plasmon. The lowest zero that is sharp, or has little loss, is the plasmon at 14.99 eV.", "For light polarised across c, the ε₂ of the transitions between bands is already over 1 at 0.3 eV, the lowest energy that is looked at, so no onset is given. A clear window, in which it stays under 1 just above the plasmon, is looked for only where the plasmon lies under 5 eV.", "At 633 nm, depending on the polarisation, it reflects 59% across c and 53% along c, a contrast of 6 points.", "The absorption of a small sphere of it in water has no strong, clear peak between 0.5 and 5 eV, but rises to 66 μm² per μm³ by 5 eV. The sphere's plasmon needs ε₁ near −3.5 and a small ε₂.", "From 2.02 eV to 2.60 eV, ε₁ is negative for one polarisation and positive for another, and that is the widest of several such stretches. But to count as hyperbolic it has to be larger in size than ε₂ in both, and no such range is 0.05 eV wide. Within that stretch it comes nearest at 2.34 eV, where ε is −2.7 + 22i across c and 2.7 + 21i along c."]}, "run_times": {"this_property": ["r²SCAN single point with independent-particle optics (14 atoms, 320 k-points, 204 bands, k·p interpolation between the k-points): 52 s on 16 vCPUs (AMD EPYC)."]}}